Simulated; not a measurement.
{"formula": "Zr10Ga6C", "space_group": "P-31m", "property": "electric field gradients and quadrupole couplings", "method": {"name": "r²SCAN", "program": "dft", "known_error": "In our tests on 74 crystals, 83 quadrupole couplings of various elements lay typically 10% from the measured ones, and within 25% four times in five, though small ones can be far off."}, "notes": ["The gradients are for atoms at rest. Vzz is the tensor's principal value of largest size. A coupling is the size of eQVzz/h, for the isotope's tabulated quadrupole moment Q (Stone, IAEA, INDC(NDS)-0833, 2021). A site's number counts its element's sites in the structure's order."], "caution": "Some of these results are doubtful; see the notes after them.", "structure": {"cell": {"a": 8.113, "c": 5.736}, "sites": [["Zr", "2c", "1/3", "2/3", 0], ["Zr", "2d", "1/3", "2/3", 0.5], ["Zr", "6k", 0.234, 0, 0.2382], ["Ga", "6k", 0.3965, 0, 0.7462], ["C", "1a", 0, 0, 0]], "relaxed_in": "r²SCAN", "starting_structure": "a guess, made by putting other elements into another crystal's structure, and relaxing or resizing it with learned potentials"}, "values": {"sites": {"Zr1": {"Vzz_1e21_V_per_m2": 0.36, "asymmetry": 0.0, "isotope": "91Zr", "quadrupole_coupling_size_MHz": 1.55, "highest_NQR_line_MHz": 0.464}, "Zr2": {"Vzz_1e21_V_per_m2": -0.84, "asymmetry": 0.0, "isotope": "91Zr", "quadrupole_coupling_size_MHz": 3.57, "highest_NQR_line_MHz": 1.07}, "Zr3": {"Vzz_1e21_V_per_m2": 5.96, "asymmetry": 0.36, "isotope": "91Zr", "quadrupole_coupling_size_MHz": 25.4, "highest_NQR_line_MHz": 7.42}, "Ga": {"Vzz_1e21_V_per_m2": 5.69, "asymmetry": 0.13, "Vzz_axis": "along c", "isotope": "69Ga", "quadrupole_coupling_size_MHz": 23.5, "highest_NQR_line_MHz": 11.8}, "C": {"Vzz_1e21_V_per_m2": -0.32, "asymmetry": 0.0}}}, "ground_state": {"method": "r²SCAN", "program": "dft", "energy_above_hull_meV_per_atom": 2, "magnetic_order": "none"}, "notes_on_the_results": {"notes": ["Among the atoms of Ga, Vzz lies along 3 different directions.", "By Löwdin's projections, Ga's p orbital along the axis of Vzz holds 0.82 electrons, and the two across it 0.92 each on average. These counts move charge from anions to cations, so they compare only between sites with like neighbours, and to about 0.03 electron. In our tests an imbalance of under 0.2 electron followed the gradient poorly.", "At Zr1, Zr2, Zr3 and C, a coarser mesh of k-points may change the gradient by up to a quarter, or by 0.04 × 10²¹ V/m² where it is small."]}, "run_times": {"this_property": ["r²SCAN single point with electric field gradients, 2 runs (17 atoms): 12 s (324 k-points) and 19 s (704 k-points) on 16 vCPUs (AMD EPYC).", "r²SCAN single point (17 atoms, 324 k-points): 14 s on 16 vCPUs (AMD EPYC).", "Together these used 12 vCPU-minutes."]}}